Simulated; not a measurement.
{"formula": "CdTe", "space_group": "F-43m", "property": "point defect", "of": {"defect": "P on Te's site"}, "method": {"name": "r²SCAN+rVV10 supercell at one k-point, searched from several starting structures in PBEsol, corrected for its size, and set against HSE06's band edges, with the energies of the states that are stable or nearly so from a larger supercell of 128 atoms", "program": "VASP 6.6.1, with our DFT code for the band edges and the permittivity, and pydefect 0.10.1 for the correction", "known_error": "This sort of defect wasn't checked systematically, but donors' levels deeper than 0.1 eV were 0.4 eV from measured ones on average, and anion vacancies' 0.6 eV; formation energies were 0.5 eV off for Schottky and Frenkel pairs, nearly all in halides, and a like calculation of neutral oxygen vacancies was 0.8 eV off; those tests had no larger supercell."}, "notes": ["Charges from +1 to −1 were calculated, in a supercell of 54 atoms whose images lie 13.8 Å apart. There, at one mean-value k-point, away from Γ, VASP relaxed eight defect structures with PBEsol, and then, with r²SCAN+rVV10, the best at each charge that the defect held. A relaxation stops, often at its first step in the second functional, once it is predicted to gain under 4 meV more in the first or 8 meV in the second, and that gain is counted. One that runs out of steps may have up to 50 meV left. The size correction (after Kumagai and Oba) uses a static permittivity of 10.5.", "Only the nearest neighbours are listed, so longer bonds may be left out.", "The remaining notes are on the crystal's structure and ground state.", "Without spin–orbit coupling, a narrow gap in r²SCAN+rVV10 of a compound of Sb, Te, Hg or Tl can be too wide as well as too narrow.", "With spin–orbit coupling a gap in r²SCAN+rVV10 is usually too narrow, so it needn't be nearer the real one than the gap without."], "values": {"host_band_gap_eV": 1.57, "stable_charges": [0, -1], "transition_levels": [{"charges": "0/-1", "above_valence_band_eV": 0.07, "below_conduction_band_eV": 1.5, "kind": "shallow acceptor"}], "formation_energy_with_fermi_level_at_valence_band_top_eV": {"+1": 1.48, "0": 1.23, "-1": 1.3}, "formation_energy_with_fermi_level_in_mid_gap_eV": 0.51, "growth_for_these_energies": {"favours_the_defect": "most", "chemical_potentials_from_elements_at_0_K_eV": {"P": -0.24, "Te": -0.99}, "in_equilibrium_with": ["solid CdP₂ from the Materials Project", "solid Cd₃P₂ from the Materials Project"]}}, "measured": ["Measured on CdTe (F-43m): defect level above the valence band 0.32 eV (for P, deep hole trap P1 specific to P doping, not the shallow acceptor; emission activation energy, p-type, DLTS)."], "structure": {"cell": {"a": 6.52}, "sites": [["Cd", "4a", 0, 0, 0], ["Te", "4c", 0.25, 0.25, 0.25]], "relaxed_in": "r²SCAN+rVV10", "starting_structure": "a measured one from the Crystallography Open Database"}, "ground_state": {"method": "r²SCAN+rVV10", "program": "our DFT code", "energy_above_hull_meV_per_atom": 0, "magnetic_order": "none"}, "notes_on_the_results": {"notes": ["Aligned by the mean electrostatic potential, HSE06's valence-band top lies 0.22 eV below r²SCAN+rVV10's, and its conduction-band bottom 0.19 eV above r²SCAN+rVV10's, whose gap is 1.17 eV with the supercell's settings. These values leave out spin–orbit coupling, which narrows the ground state's gap by 0.26 eV. Unless it is said below, a deep level stays put while those edges move, so its depth changes by that edge's shift.", "With r²SCAN+rVV10, VASP also relaxed the states that are stable or nearly so in a larger supercell, of 128 atoms whose images lie 18.4 Å apart, and corrected them likewise. That changed their energies by −0.02 eV at +1 and −0.01 eV at −1. The results include those changes, while the structures and any other state's energy are the first cell's. Counting from the valence-band top, the first cell alone gave (0/−1) shallow, about 0.075 eV from the valence-band top by a hydrogen-like model.", "The level (0/−1) is shallow: no deeper state of its hole was found by a search that began in PBEsol, and a hydrogen-like model with a calculated band mass of 0.6 free-electron masses binds it by roughly 0.075 eV. No positive state was found to be stable in the gap (though the crossing (+1/−1) lies only 0.09 eV inside the valence band).", "At a charge of −1, it has 4 Cd at 2.51 Å, where Te had 4 Cd at 2.82 Å.", "At a charge of +1 it or the atoms near it can rearrange, but the best such structure that was found misses being stable by 0.26 eV where it comes nearest: it has 3 Cd at 2.56 Å and 1 Te at 2.59 Å, where Te had 4 Cd at 2.82 Å, and lies 1.1 Å off the site, and one Te atom has moved 1.0 Å towards the defect's site.", "With the Fermi level less than 0.27 eV below the conduction-band bottom its energy is below zero, so it would form until it had pushed the Fermi level back."]}, "run_times": {"this_property": ["Our DFT code, r²SCAN single point, 2 runs (2 atoms): 2 s (5×5×5 k-mesh) and 3 s (8×8×8 k-mesh) on 4 vCPUs (Intel Xeon 6975P-C).", "Our DFT code, r²SCAN single point with band energies, 3 runs (2 atoms): from 3 s (7×7×7 k-mesh, bands at 4 k-points) to 5 s (5×5×5 k-mesh, bands at 2 k-points) on 4 vCPUs, summing to 12 s.", "Our DFT code, HSE06 single point (2 atoms, 6×6×6 k-mesh): 4 s on 16 vCPUs (AMD EPYC).", "Our DFT code, r²SCAN DFPT Γ-point phonons, permittivity and Born charges with their ground state (2 atoms, 7×7×7 k-mesh, 10×10×10 k-mesh for the density and further k-points of its own for the field's response): 36 s on 4 vCPUs (AMD EPYC).", "pydefect, finite-size charge corrections, 9 runs: 2 to 3 s each on 4 vCPUs, summing to 20 s.", "Its runs, timed or not, include those on the perfect crystal, and any on an element, but not those behind its hull of competing phases."]}}